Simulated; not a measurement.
{"formula": "In2Si2O7", "space_group": "C2/m", "property": "pair of antisites", "of": {"defect": "In and Si on each other's sites", "charge": 0}, "method": {"name": "r²SCAN supercell, relaxed in a fixed cell", "program": "dft", "known_error": "It wasn't checked against measurement; in seven tests a larger cell changed it by up to 0.34 eV, and may change it by more where the two atoms aren't neighbours or leave their sites."}, "notes": ["Two nearby atoms of unlike elements, from among In and Si, were exchanged in a supercell of 88 atoms that repeats every 10.3 Å, and all atoms were relaxed in the fixed cell.", "Only the neutral defect was calculated, though in a crystal with a gap a charged one may cost less.", "The remaining notes are on the crystal's structure and ground state.", "The gap in r²SCAN is typically 20 to 30% too narrow, by our tests."], "values": {"energy_to_exchange_two_nearby_atoms_eV": 4.41}, "structure": {"cell": {"a": 6.65, "b": 8.634, "c": 4.711, "beta": 102.82}, "sites": [["In", "4g", 0, 0.3078, 0], ["Si", "4i", 0.2201, 0, 0.4101], ["O", "2c", 0, 0, 0.5], ["O", "4i", 0.3897, 0, 0.7171], ["O", "8j", 0.2349, 0.1558, 0.2186]], "relaxed_in": "r²SCAN", "starting_structure": "a measured one from the Crystallography Open Database"}, "ground_state": {"method": "r²SCAN", "program": "dft", "energy_above_hull_meV_per_atom": 0, "magnetic_order": "none"}, "notes_on_the_results": {"notes": ["The cheapest pair is In–Si (3.40 Å), whose exchange takes 4.41 eV.", "The mean distance to the atoms that were nearest to each site goes from 2.18 to 1.86 Å with Si on In's site and from 1.63 to 2.02 Å with In on Si's site. The distances that shorten by 0.4 Å or more, to under 3.6 Å, are 1 O–Si from 2.12 to 1.68 Å, 1 O–Si from 2.25 to 1.75 Å, 1 In–O from 2.79 to 2.33 Å, 2 In–O from 3.55 to 2.70 Å, 1 In–O from 3.55 to 3.12 Å, 1 In–O from 3.99 to 3.57 Å and 13 more, which may include new bonds. Besides, 4 O move by 0.7 to 1.0 Å.", "The crystal's gap in r²SCAN is 3.63 eV, and the swap leaves 2.0 electrons in it, about 0.3 eV above the valence band. Further filled levels lie up to about 0.1 eV above the valence band.", "A learned potential (PET-OMat) gave DFT its first guesses, and found no other low minimum by pushing the atoms around this pair, leaving aside any in which it goes back. Also relaxed: In–Si (3.41 Å), 0.05 eV higher."]}, "run_times": {"this_property": ["The learned potential PET-OMat, relaxations of a supercell with an antisite pair (88 atoms, 2 defect positions): 81 s on 16 vCPUs (Intel Xeon).", "r²SCAN relaxation in a fixed cell, 3 runs (88 atoms, 9 k-points, 7 steps): 2.1 to 5.7 min each on 16 vCPUs, summing to 13 min.", "r²SCAN single point, 6 runs (88 atoms): from 29 s (16 k-points) to 79 s (9 k-points, spin-polarised) on 16 vCPUs (AMD EPYC), summing to 6.4 min.", "r²SCAN single point, 2 runs (11 atoms): 3 s (72 k-points) and 4 s (128 k-points) on 4 vCPUs (AMD EPYC).", "Together these used 5.4 vCPU-hours.", "Its runs, timed or not, include those on the perfect crystal."]}}